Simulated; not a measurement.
{"formula": "Ba3MgTa2O9", "space_group": "P-3m1", "property": "the gap in a hybrid made for molecules, with unscreened exchange at long range", "method": {"name": "a long-range corrected hybrid, starting from the crystal as relaxed in r²SCAN", "program": "dft", "settings": {"hybrid": "CAM-B3LYP"}, "run_in": "CAM-B3LYP", "as_run": ["The DFT code calculated the crystal as relaxed in r²SCAN, with no atom moved, in CAM-B3LYP, which has 19% exact exchange at short range and 65% at long range, with parameters fitted to molecules."], "in_general": "CAM-B3LYP (Yanai et al., 2004) and LC-ωPBE (Vydrov and Scuseria, 2006) lack a crystal's screening. Spin–orbit coupling and zero-point motion are left out. Allowing for those, in our tests CAM-B3LYP's gaps were 1 to 3 eV too wide in semiconductors and main-group oxides, and LC-ωPBE's 4 to 5, reaching 5 and 7 with partly filled d shells. CAM-B3LYP was within about 1 eV in alkali halides and alkaline-earth fluorides. The DFT code gives the levels and the moments. Our own scripts find the band edges, taking levels between the k-mesh's points from a like hybrid of shorter range."}, "notes": ["The DFT code calculated the crystal as relaxed in r²SCAN, with no atom moved, in CAM-B3LYP, which has 19% exact exchange at short range and 65% at long range, with parameters fitted to molecules."], "values": {"band_gap_by_CAM-B3LYP_in_eV": 8.07}, "structure": {"cell": {"a": 5.781, "c": 7.102}, "sites": [["Ba", "1a", 0, 0, 0], ["Ba", "2d", "1/3", "2/3", 0.3363], ["Mg", "1b", 0, 0, 0.5], ["Ta", "2d", "1/3", "2/3", 0.823], ["O", "3e", 0.5, 0, 0], ["O", "6i", 0.1719, 0.8281, 0.6752]], "relaxed_in": "r²SCAN", "starting_structure": "a measured one from the Crystallography Open Database"}, "notes_on_the_results": {"notes": ["Band gap (CAM-B3LYP): 8.07 eV, indirect, from A to Γ. The least direct gap is 8.21 eV, at Γ. r²SCAN's own gap is 3.89 eV, and its least direct gap is 4.07 eV."]}, "run_times": {"this_calculation": ["CAM-B3LYP single point (15 atoms, 36 k-points): 13 s on 16 vCPUs (AMD EPYC).", "The DFT code, double-range-separated hybrid single point with band energies (15 atoms, 36 k-points, bands at 2 k-points): 22 s on 16 vCPUs (AMD EPYC).", "Together these used 9.3 vCPU-minutes."]}}